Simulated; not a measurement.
{"formula": "FeTe", "space_group": "Cmme", "property": "magnetic ground state among collinear orders", "method": {"name": "r²SCAN+rVV10", "program": "dft", "known_error": "On insulators without a U in our tests, it told rightly whether a magnet has a net moment or is an antiferromagnet in 124 of 135, missed measured ordered moments by 0.4 μB on average, and gave an order to 9 of 22 that really have none. Its competing phases and elements may have used any of our builds. Put on one zero, their energies agreed within 0.13 meV per atom in nine of ten, but about one magnetic run in fifty ended in another state."}, "notes": ["The moments are spins alone, and a site's is that within a sphere whose radius is about 0.4 of its atom's shortest bond.", "The values with spin–orbit coupling rest on a further run, with no atom moved and the spins started along c. All the others leave it out.", "In square sheets of Fe in tetrahedra, r²SCAN gives moments that are too large, and often a gap. Real crystals with such sheets are mostly metals, with smaller moments or, as in FeSe and LiFeAs, no magnetic order."], "caution": "Some of these results are doubtful; see the notes after them.", "values": {"magnetic_order": "antiferromagnetic", "kind_of_order_is_decided_in_this_method": true, "net_moment_μB_per_formula_unit": 0.0, "site_moments_μB": {"Fe": [3.06, -3.06]}, "with_spin_orbit": {"sizes_of_spin_moments_μB": {"Fe": 3.06}}, "without_it_on_the_same_k_points": {"sizes_of_spin_moments_μB": {"Fe": 3.06}}, "list_of_orders": [{"order": "the ground state's order (spins opposed in half of the Fe–Fe pairs at 2.85 Å, all at 4.03 Å and all at 6.22 Å)", "energy_meV_per_magnetic_atom": -294}, {"order": "spins opposed in half of the Fe–Fe pairs at 2.85 Å, all at 4.03 Å and none at 6.22 Å", "energy_meV_per_magnetic_atom": -292}, {"order": "spins opposed in half of the Fe–Fe pairs at 2.85 Å, half at 4.03 Å and all at 6.22 Å", "energy_meV_per_magnetic_atom": -195}, {"order": "spins opposed in all of the Fe–Fe pairs at 2.85 Å, none at 4.03 Å and all at 6.22 Å", "energy_meV_per_magnetic_atom": -80}, {"order": "parallel spins", "energy_meV_per_magnetic_atom": 0}]}, "structure": {"cell": {"a": 5.499, "b": 5.883, "c": 6.217}, "sites": [["Fe", "4a", 0.25, 0, 0], ["Te", "4g", 0, 0.25, 0.2675]], "relaxed_in": "r²SCAN+rVV10", "starting_structure": "a calculated one from the Open Quantum Materials Database"}, "ground_state": {"method": "r²SCAN+rVV10", "program": "dft", "energy_above_hull_meV_per_atom": 0}, "notes_on_the_results": {"notes": ["By their coarse meshes of k-points, the list's energies can be several meV off.", "The crystal's relaxation began in space group Pmmn with 4 atoms in the primitive cell, and didn't keep that symmetry.", "Only estimates put some other structures of this formula higher, so one may still be lower. They rest partly on a stored DFT result in the DFT code's r²SCAN, shifted by a fit to the scale of the DFT code's r²SCAN+rVV10, and partly on a structure that a learned potential relaxed, and DFT didn't.", "Spins are parallel out to 2.75 Å, and opposed in all of the Fe–Fe pairs at 2.94 Å and in all at 4.03 Å.", "This is the lowest state found from 26 collinear starts. The list's distances and energies, per Fe, are from rougher runs with fewer k-points, on one structure from earlier in the search, far from the final one. With the two compared states relaxed and with the full k-points, this state lies 133 meV per Fe below parallel spins. The list leaves out further states, from −17.4 up. In the list, the states at −195 and 0 are metals."]}}